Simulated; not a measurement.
{"formula": "CsAc2(IO6)(O2)", "space_group": "P2/m", "property": "orbital make-up of the electronic states", "method": {"name": "r²SCAN, with Löwdin's projections of the states", "program": "our DFT code", "known_error": "In our tests on 61 crystals, our DFT code and VASP agreed within 0.05 eV on a centre and 1 point on a share nine times in ten, but another choice of orbitals often changes a share by 10 to 60% of itself, and typically moves a centre by 0.1 eV, or by 0.3 for an early metal's d and 0.7 for a metal's p."}, "notes": ["Our DFT code projects the states on free atoms' orbitals, made orthogonal by Löwdin's method, and our own script averages over energy, so counts and shares are approximate.", "A shell's centre is the mean energy of the middle 80% of its filled states, over all its element's atoms, and its marks are the means around their 10% and 90% points. Its count includes its share of the bonds, so a formally empty shell has one too.", "What a shell has below the lowest energy that is counted, as in the 2s bands of N, O and F, is left out, so its count can be short.", "Energies are from the valence-band top, and states are counted down to −12 eV, or −17 for Cs 5p. A shell may have gaps between its marks, so its centre is a mean and needn't be a level. Weight in a distant band can pull a mark far out, and the centre too.", "The shares of the highest filled and the lowest empty state are means over any states that are degenerate with them. Those within 0.3 eV can differ, since a flatter band nearby can outweigh that state.", "The empty d shell of Cs isn't projected on, so the other atoms' shares take in part of that weight.", "The d shell of Ac is wide enough to take in part of the neighbours' states, so its weight in the filled states can be too high.", "The f shell of Ac is empty in the free atom, so its count is mixed in from other states, and its weight in the filled states depends much on the projection.", "r²SCAN puts the empty f levels of Ac too low, so their share of the lowest empty states can be too high.", "These states are calculated without spin–orbit coupling, which would split Cs 5p and I 5p.", "The remaining notes are on the crystal's structure and ground state.", "The gap in r²SCAN is typically 20 to 30% too narrow, by our tests."], "caution": "Some of these results are doubtful; see the notes after them.", "values": {"filled_shells": {"Cs 5p": {"electrons_per_atom": 5.9, "centre_eV": -7.26, "lower_mark_eV": -7.5, "upper_mark_eV": -6.2}, "Ac 6d": {"electrons_per_atom": 1.0, "centre_eV": -3.3, "lower_mark_eV": -6.6, "upper_mark_eV": -1.4}, "Ac 5f": {"electrons_per_atom": 0.4, "centre_eV": -2.91, "lower_mark_eV": -6.7, "upper_mark_eV": -0.9}, "I 5p": {"electrons_per_atom": 1.4, "centre_eV": -6.45, "lower_mark_eV": -6.9, "upper_mark_eV": -6.0}, "O 2p": {"electrons_per_atom": 4.7, "centre_eV": -2.75, "lower_mark_eV": -5.8, "upper_mark_eV": -0.9}}, "shares_within_0.3_eV_of_the_valence_band_top_percent": {"O 2p": 94, "Ac 5f": 2, "Ac 6d": 1, "the rest": 3}, "shares_within_0.3_eV_of_the_conduction_band_bottom_percent": {"O 2p": 45, "Ac 6d": 5, "Ac 5f": 3, "the rest": 46}, "shares_of_the_highest_filled_state_percent": {"O 2p": 93, "Ac 5f": 2, "Ac 6d": 1, "the rest": 4}, "shares_of_the_lowest_empty_state_percent": {"O 2p": 41, "Ac 5f": 3, "Ac 6d": 3, "the rest": 53}}, "structure": {"cell": {"a": 4.654, "b": 5.436, "c": 8.138, "beta": 105.76}, "sites": [["Cs", "1a", 0, 0, 0], ["Ac", "2n", 0.3872, 0.5, 0.6966], ["I", "1c", 0, 0, 0.5], ["O", "2m", 0.3259, 0, 0.6946], ["O", "2n", 0.3355, 0.5, 0.9931], ["O", "4o", 0.1663, 0.2582, 0.3979]], "relaxed_in": "r²SCAN", "starting_structure": "a calculated one from the Alexandria database"}, "ground_state": {"method": "r²SCAN", "program": "our DFT code", "energy_above_hull_meV_per_atom": 13, "magnetic_order": "none"}, "notes_on_the_results": {"notes": ["The highest energy at which Cs 5p holds most of the states is −7.05 eV, and the next band begins 0.05 eV above that.", "The rest of the states lies in shells that aren't named, such as most elements' outer s, or in no orbital, as between the atoms. At the conduction-band bottom it is so large that the named shells are a poor description. Most metals' empty p shells aren't projected on, so their neighbours' counts and shares take in part of that weight."]}, "run_times": {"this_property": ["Our DFT code, r²SCAN single point with density of states (12 atoms, 120 k-points, 910-point k-mesh for the density of states): 79 s on 16 vCPUs (Intel Xeon)."]}}